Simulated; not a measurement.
{"formula": "Mg3NbCo8", "space_group": "P3m1", "property": "relaxed structure and formation energy", "method": {"name": "r²SCAN", "program": "dft", "known_error": "On magnetic metals in our tests, it missed measured formation enthalpies by 0.08 eV per atom and volumes by 2% on average. Its competing phases and elements may have used any of our builds. Put on one zero, their energies agreed within 0.13 meV per atom in nine of ten, but about one magnetic run in fifty ended in another state."}, "notes": ["A learned potential took the relaxation's first steps, and DFT finished it. No distortion of lower symmetry was looked for, except any that an order of spins or orbitals brings, so the crystal may be unstable against one.", "The hull is built from a list of measured and predicted phases of these elements, in the same method. Most of those were relaxed by a learned potential and then loosely by DFT, which in a few left the potential's cell as it was.", "In our tests the cohesive energies of 22 transition metals missed by 0.4 eV per atom on average, and a compound carries its elements' errors in proportion.", "The states at the Fermi level are averaged over about 0.1 eV.", "A label such as Mg1 counts that element's sites, in the structure's order.", "The formation energy is relative to hcp Mg, bcc Nb and ferromagnetic fcc Co (lower in r²SCAN than its usual form).", "Our list of phases has no other structure of this formula, so none was compared.", "r²SCAN puts the magnetic metals Cr, Fe and Co too low in energy beside many of their compounds, so one that has been made can seem unstable, most of all where that element is among its competing phases. In our tests, the formation energies of CoSb, Co₂P, Zr₂Co, HfCo₂, FeGe, FeSi and Cr₃Si lay about 0.1 to 0.2 eV per atom above measured ones, but those of Pt's alloys with Cr or Fe (CrPt₃, FePt, FePt₃ and Fe₃Pt) lay about as far below.", "r²SCAN can give a metal moments that are too large, or that the real one lacks, and can choose the wrong order."], "structure": {"cell": {"a": 4.805, "c": 7.821}, "sites": [["Mg", "1a", 0, 0, 0], ["Mg", "1a", 0, 0, 0.3738], ["Mg", "1b", "1/3", "2/3", 0.4903], ["Nb", "1b", "1/3", "2/3", 0.8666], ["Co", "1c", "2/3", "1/3", 0.4368], ["Co", "1c", "2/3", "1/3", 0.9321], ["Co", "3d", 0.4977, 0.5023, 0.1804], ["Co", "3d", 0.8368, 0.1632, 0.6863]], "relaxed_in": "r²SCAN", "before_relaxation": {"source": "a calculated one from the Alexandria database", "space_group": "P3m1", "cell": {"a": 4.794, "c": 7.849}, "sites": [["Mg", "1a", 0, 0, 0], ["Mg", "1a", 0, 0, 0.3709], ["Mg", "1b", "1/3", "2/3", 0.4882], ["Nb", "1b", "1/3", "2/3", 0.8565], ["Co", "1c", "2/3", "1/3", 0.4355], ["Co", "1c", "2/3", "1/3", 0.9337], ["Co", "3d", 0.4963, 0.5037, 0.1788], ["Co", "3d", 0.8371, 0.1629, 0.6864]]}}, "values": {"formation_energy_eV_per_atom": -0.006, "energy_above_hull_meV_per_atom": 15, "cohesive_energy_eV_per_atom": 4.12, "band_gap_eV": 0.0, "states_at_fermi_level_per_eV_per_atom": 0.88, "unenhanced_sommerfeld_coefficient_mJ_per_K2_per_mol_of_atoms": 2.07, "density_g_per_cm3": 6.77, "volume_Å3_per_atom": 13.03, "magnetic_order": "ferromagnetic", "kind_of_order_is_decided_in_this_method": true, "net_moment_μB_per_formula_unit": 12.17, "dimensions_of_bonding": 3, "is_polar": true, "nearest_neighbours_Å": {"Co–Co": 2.35, "Mg–Co": 2.78, "Nb–Co": 2.79}, "neighbours": {"Mg1": "12 Co (6 at 2.79, 3 at 2.80 and 3 at 2.82 Å), 1 Mg at 2.92 Å and 3 Nb at 2.96 Å", "Mg2": "12 Co (3 at 2.80, 3 at 2.82 and 6 at 2.84 Å) and 4 Mg at 2.92 Å", "Mg3": "12 Co (3 at 2.78, 3 at 2.81 and 6 at 2.85 Å), 3 Mg at 2.92 Å and 1 Nb at 2.94 Å", "Nb": "12 Co (6 at 2.79, 3 at 2.81 and 3 at 2.82 Å) and 4 Mg (1 at 2.94 and 3 at 2.96 Å)", "Co1": "6 Co (3 at 2.41 and 3 at 2.45 Å) and 6 Mg (3 at 2.81 and 3 at 2.82 Å) [icosahedron]", "Co2": "6 Co (3 at 2.39 and 3 at 2.40 Å), 3 Nb at 2.82 Å and 3 Mg at 2.82 Å [icosahedron]", "Co3": "6 Co at 2.37 to 2.45 Å, 5 Mg (1 at 2.78, 2 at 2.79 and 2 at 2.84 Å) and 1 Nb at 2.81 Å [icosahedron]", "Co4": "6 Co at 2.35 to 2.45 Å, 2 Nb at 2.79 Å and 4 Mg (2 at 2.80 and 2 at 2.85 Å) [icosahedron]"}, "lowest_mixture_of_other_formulas": [{"formula": "Co", "share_of_atoms": 0.583}, {"formula": "Mg", "share_of_atoms": 0.25}, {"formula": "NbCo", "space_group": "Pm-3m", "share_of_atoms": 0.167, "formation_energy_eV_per_atom": -0.127, "structure_is_from": "the Materials Project"}], "energy_above_that_mixture_meV_per_atom": 15}, "run_times": {"relaxation_and_ground_state": ["The learned potential PET-OMat, first guess at the structure, which DFT may not use (12 atoms): 8 s on 4 vCPUs (AMD EPYC).", "r²SCAN single point, 4 runs (12 atoms, spin-polarised): from 42 s (75 k-points) to 3.0 min (320 k-points, light settings) on 4 vCPUs (AMD EPYC), summing to 7.1 min.", "r²SCAN relaxation, 4 runs (spin-polarised): from 19 s (12 atoms, 288 k-points, 2 steps) to 34 s (24 atoms, 144 k-points, 7 steps) on 16 vCPUs (AMD EPYC), summing to 1.8 min.", "r²SCAN single point, 7 runs (12 atoms, 320 k-points, light settings): from 14 s to 48 s (spin-polarised) on 4 vCPUs (AMD EPYC), summing to 4.1 min.", "r²SCAN single point, 15 runs (spin-polarised): from 13 s (12 atoms, 384 k-points, light settings) to 43 s (24 atoms, 400 k-points) on 16 vCPUs (AMD EPYC), summing to 6.1 min.", "r²SCAN single point with band energies (12 atoms, 800 k-points, bands at 190 k-points, spin-polarised): 48 s on 16 vCPUs (AMD EPYC).", "Together these used 3.1 vCPU-hours."]}}